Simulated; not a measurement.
{"formula": "Ce2WN4", "space_group": "I4/mmm", "property": "plasma frequency and Fermi velocity", "method": {"name": "r²SCAN", "program": "The DFT code and BoltzTraP2 26.3.1", "known_error": "In our tests on 28 metals, its plasma frequencies missed the measured ones by 13% in the median and were mostly too high, most of all in the magnets Fe and FeSn, at 1.7 and 2.6 times the measured."}, "notes": ["BoltzTraP2 interpolated the bands from 207 irreducible k-points. The sums over the Fermi surface are at 300 K, without spin–orbit coupling. The plasma frequency is Drude's, unscreened. All electrons are taken to have one mean free path λ, which isn't calculated. Correlations that make electrons heavier are left out.", "These are the figures of the magnetic order that is given, and can change much with that order.", "Where Ce's 4f states lie at the Fermi level, their correlation can make the real velocity and plasma frequency far lower.", "The remaining notes are on the crystal's structure and ground state.", "r²SCAN leaves the 4f electron of trivalent Ce at the Fermi level, which can make an insulator a metal. A partly filled 4f shell has several states in r²SCAN, and a calculation can end in one that is up to 0.1 eV per atom above the lowest.", "r²SCAN can give a metal moments that are too large, or that the real one lacks, and can choose the wrong order."], "values": {"plasma_frequency_eV": 1.59, "rms_fermi_velocity_1e5_m_per_s": 1.45, "resistivity_times_mean_free_path_1e-16_ohm_m2": 40.5, "lowest_plasma_frequency_eV": 1.53, "highest_plasma_frequency_eV": 1.7, "resistivity_times_mean_free_path_along_best_axis_1e-16_ohm_m2": 36.4, "resistivity_times_mean_free_path_along_worst_axis_1e-16_ohm_m2": 52.3}, "structure": {"cell": {"a": 3.942, "c": 12.341}, "sites": [["Ce", "4e", 0, 0, 0.3544], ["W", "2a", 0, 0, 0], ["N", "4c", 0, 0.5, 0], ["N", "4e", 0, 0, 0.1707]], "relaxed_in": "r²SCAN", "starting_structure": "a calculated one from the Alexandria database"}, "ground_state": {"method": "r²SCAN", "program": "dft", "energy_above_hull_meV_per_atom": 2, "magnetic_order": "antiferromagnetic"}, "notes_on_the_results": {"notes": ["The plasma frequency is 1.53 eV in the ab plane and 1.70 along c, with a root mean square of 1.59. On their own k-mesh, these sums have 0.63 states per eV and atom at the Fermi level.", "The resistivity times λ is 36.4 × 10⁻¹⁶ Ω m² in the ab plane and 52.3 along c, with a harmonic mean of 40.5."]}, "run_times": {"this_property": ["r²SCAN single point with band energies, 3 runs (14 atoms, 512 k-points, spin-polarised): from 2.1 min (bands at 207 k-points) to 3.4 min (bands at 320 k-points) on 16 vCPUs (Intel Xeon), summing to 8.3 min.", "BoltzTraP2, band interpolation and Boltzmann transport, 2 runs (14 atoms, 12 bands): 5 s (80 irreducible k-points) and 5 s (207 irreducible k-points) on 4 vCPUs (AMD EPYC).", "Together these used 2.2 vCPU-hours."]}}